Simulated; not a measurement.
{"subject": "A step of wet etching: the Ge–Si bond of Ge(SiH₃)(OH)₂–SiH₃, attacked in water by F⁻, with 1 further water molecule", "context": "The cluster is a free molecule that stands for one site of SiGe, with no lattice to hold it. The etchant is met in ammonium fluoride and buffered HF. Clusters and etchants are crossed systematically, so this needn't be a workable etch, and one step's rate isn't a film's etch rate.", "cluster_smiles": "[OH][Ge:1]([OH])([SiH3])[SiH3:2]", "etchant_smiles": "[F-:3]", "numbered_atoms": "1 is the centre, 2 leaves it, and 3 or an atom like it attacks. Protons on N, O, S and halogens are free to move, so the names are of the starting forms.", "total_charge": -1, "method": {"search": "A learned potential (OrbMol-v2), with a correction for the solvent that we fitted to DFT, searched at random for the complexes, intermediates and saddles, with protons passing directly or by way of the other molecules. It kept only paths on which the named etchant breaks the named bond, though a water may bind the centre too, and which leave the cluster's other bonds whole. So an attack by another of the molecules, on another bond or on a capping group may be faster. Most of that search ran on a quicker network that we taught to copy the potential, which then refined the lowest. All structures are closed shells, so no path by way of radicals, or of the solid's own electrons and holes, was searched.", "structures_and_vibrations": "B3LYP-D4 in PySCF, in a C-PCM continuum of water with SMD's radii (but at least 2 Å for metals), then converged the lowest candidates, followed each saddle downhill to both its ends by relaxations in short steps, and gave the vibrations, by differences of its forces. Its basis is def2-SVP on H to F, and def2-TZVP on heavier atoms without the main groups' f functions, with diffuse functions on N, chalcogens and halogens. Every structure, vibration and energy here is from DFT or beyond. ", "energies": "Final energies are single points by PySCF, in the def2-TZVPD basis with density fitting, in SMD's continuum of water at 25 °C, with SMD18's radii for Br and I and at least 2 Å for each metal. Elements past Kr have def2's scalar-relativistic core potentials, and there is no other relativity, no spin–orbit coupling and no counterpoise correction. The second continuum is C-PCM, with 1.2 times the van der Waals radii (1.32 Å for H, and at least 2.4 Å for metals) and no surface tensions. The values in a vacuum are on the same structures. There most ions with two or more negative charges don't bind their last electrons, which only the basis holds in. CCSD(T) is a composite estimate of its basis limit in a vacuum, with ωB97M-V's solvation energy added: Hartree–Fock in quadruple zeta, MP2's correlation extrapolated from triple and quadruple zeta (both by PySCF), and Psi4's DLPNO-CCSD(T) less its local MP2 in triple zeta, with its normal cut-offs, but for a tight one on pairs and looser ones on triples. The bases are jun-cc-pV(n+d)Z for H, B to F and Al to Cl, cc-pwCVnZ for the d block, and aug-cc-pwCVnZ less its highest diffuse shell for the heavier p block, with core potentials from Cu on. The d block's outer cores and the heavier p block's d shells are correlated, and other cores are frozen. On 14 small reactions of ours, the local approximation was 0.014 eV (0.6% of their mean size) from canonical CCSD(T) on average, and at most 0.04 eV (3%), and bound every complex a little too weakly.", "charges_and_bond_orders": "Charges, Wiberg's bond orders (both in intrinsic atomic orbitals) and frontier levels are ωB97M-V's in SMD. Atoms are numbered by their lines in that point's own structure, and angles are in degrees.", "free_energies": "A free energy adds to each method's energy the zero-point and thermal terms of a rigid rotor and harmonic oscillator, with Grimme's free-rotor entropy for soft modes, at 1 mol/L. Each state is the lowest arrangement that was found for it, with no symmetry number or entropy of conformers, so values are for one bond. Changes of conformer and of hydrogen bonds, the moves of protons away from an intermediate's centre or within the reactants' and products' complexes, and a metal's uptake of water are all taken to be fast.", "barriers_and_rates": "The barrier is the largest rise in free energy along the path, from the separate reactants, their complex, or any intermediate that is reached before that rise's top. B3LYP-D4, with estimated thermal terms, judges which minima off the path are so reached. But where such a minimum seemed deep enough to raise the barrier, and its way in lay within about 30 kJ/mol of that top, ωB97M-V at 25 °C settles it for all methods. Every method's barrier is along the path that is lowest by ωB97M-V, which needn't be its own lowest. Rates are Eyring's, with no tunnelling or recrossing. The continuum is that of pure water at 25 °C at every temperature, which is a rough stand-in for a hot or concentrated bath, and its own entropy is counted in the energy. Bringing molecules together costs a gas's entropy here, so a barrier from the separate reactants probably grows too fast with temperature, by roughly 15 kJ/mol in 100 K, and these rates give no reliable activation energy."}, "known_errors": "These calculations missed their check against measurements, in every method. On 31 measured rates of molecules in water, ωB97M-V's barriers are 13 kJ/mol (17%) off on average, which is over a hundredfold in rate. It orders 49 of 53 clearly different pairs of molecules' rates rightly, but its differences are about as far off as the measured ones are large. Against 19 etch rates of Si, Ge and their compounds, each taken as one site's barrier, it's 27 kJ/mol (30%) off, and orders only 16 of 21 clear pairs rightly, so it doesn't predict selectivities. Its 22 activation energies are 30 kJ/mol (51%) too low on average. No molecule tested an oxidation, fluoride's attack on Si, or any bond of Si or Ge but Si–O, and nothing tested HfO₂, ZrO₂, a low-k film or any III–V compound but AlN. For bonds of Ge, ωB97M-V rightly makes SiGe slower than Si in TMAH, but with a barrier 40 kJ/mol (46%) too high. That of Ge in H₂O₂ is 57 (83%) too high, which wrongly makes it slower than Si there, though it really etches far faster. The continuum alone hydrates a small ion too weakly, so with few waters the separate reactants lie too high, by tens of kJ/mol where there are none, and the levels above them are too low. The barrier can still be much higher, with so little water to carry a proton or hydrate the group that leaves. In our own tests, three new searches in place of the one, with an earlier and less thorough way of following them up, moved 102 barriers by 4 kJ/mol (6%) on average, 13 of them by over 10, and by at most 26. Converging and vibrating the structures again in a triple-zeta basis on every atom moved 21 smaller cases' barriers by 1.2 kJ/mol (1.4%) on average, and by at most 4. The forces leave out the grid's response. Adding it, on a finer grid, moved 34 structures' free energies by 0.3 kJ/mol on average (0.4% of a typical barrier), and by at most 3.", "separate_reactants": {"about": "The zero of every level is the cluster alone at 1 mol/L, and the etchant together with its waters at 1 mol/L, each in the continuum.", "cluster": {"centre": "Ge2", "centre's_charge": 0.85, "centre's_neighbours": [{"atoms": "Ge2–Si5", "group": "SiH₃, which leaves", "length_ang": 2.409, "bond_order": 0.93, "charge": 0.41}, {"atoms": "Ge2–O1", "group": "OH", "length_ang": 1.83, "bond_order": 0.74, "charge": -0.89, "hydrogen_bonds_accepted": 0, "angle_from_the_leaving_atom": 109}, {"atoms": "Ge2–O3", "group": "OH", "length_ang": 1.83, "bond_order": 0.74, "charge": -0.89, "hydrogen_bonds_accepted": 0, "angle_from_the_leaving_atom": 110}, {"atoms": "Ge2–Si4", "group": "SiH₃", "length_ang": 2.398, "bond_order": 0.96, "charge": 0.44, "angle_from_the_leaving_atom": 123}], "highest_filled_eV": -9.511, "lowest_empty_eV": 0.824}, "etchant_with_its_waters": {"molecules": "F⁻ + H₂O", "highest_filled_eV": -10.599}}, "mechanism": "associative: the centre takes a new group, and the bond breaks afterwards", "lowest_path_found": [{"point": "the reactants' complex", "molecules": "GeSi₂H₈O₂ + F⁻ + H₂O", "free_energy_at_25_C_kJ_per_mol": {"ωB97M-V": -3.2, "PBE0-D3(BJ)": -6.6, "r²SCAN-D4": -12.7, "LC-ωPBE-D3(BJ)": 0.0, "CCSD(T)": -2.8, "ωB97M-V in C-PCM": -6.6}, "energy_without_thermal_terms_by_ωB97M-V_kJ_per_mol": -53.1, "centre": "Ge2", "centre's_charge": 0.85, "centre's_neighbours": [{"atoms": "Ge2–Si5", "group": "SiH₃, which leaves", "length_ang": 2.41, "bond_order": 0.92, "charge": 0.38}, {"atoms": "Ge2–O1", "group": "OH", "length_ang": 1.826, "bond_order": 0.75, "charge": -0.92, "hydrogen_bonds_accepted": 0, "angle_from_the_leaving_atom": 108}, {"atoms": "Ge2–O3", "group": "OH", "length_ang": 1.812, "bond_order": 0.78, "charge": -0.93, "hydrogen_bonds_accepted": 0, "angle_from_the_leaving_atom": 109}, {"atoms": "Ge2–Si4", "group": "SiH₃", "length_ang": 2.398, "bond_order": 0.96, "charge": 0.43, "angle_from_the_leaving_atom": 120}]}, {"point": "saddle 1", "what": "Between the two ends of its descents, Ge2–F6 forms.", "unstable_mode_per_cm": "54i", "that_mode_mostly_changes": ["Ge2–F6"], "free_energy_at_25_C_kJ_per_mol": {"ωB97M-V": 8.7, "PBE0-D3(BJ)": 12.2, "r²SCAN-D4": 4.3, "LC-ωPBE-D3(BJ)": 14.2, "CCSD(T)": 11.9, "ωB97M-V in C-PCM": 10.2}, "energy_without_thermal_terms_by_ωB97M-V_kJ_per_mol": -41.3, "centre": "Ge2", "centre's_charge": 0.88, "centre's_neighbours": [{"atoms": "Ge2–Si5", "group": "SiH₃, which leaves", "length_ang": 2.405, "bond_order": 0.94, "charge": 0.4}, {"atoms": "Ge2–O1", "group": "OH", "length_ang": 1.837, "bond_order": 0.73, "charge": -0.89, "hydrogen_bonds_accepted": 0, "angle_from_the_leaving_atom": 103}, {"atoms": "Ge2–O3", "group": "OH", "length_ang": 1.827, "bond_order": 0.72, "charge": -0.93, "hydrogen_bonds_accepted": 0, "angle_from_the_leaving_atom": 110}, {"atoms": "Ge2–Si4", "group": "SiH₃", "length_ang": 2.402, "bond_order": 0.93, "charge": 0.41, "angle_from_the_leaving_atom": 121}, {"atoms": "Ge2–F6", "group": "F", "length_ang": 2.822, "bond_order": 0.06, "charge": -0.76, "hydrogen_bonds_accepted": 2, "angle_from_the_leaving_atom": 88}]}, {"point": "intermediate 1", "what": "an adduct", "molecules": "GeSi₂H₈O₂F⁻ + H₂O", "free_energy_at_25_C_kJ_per_mol": {"ωB97M-V": -5.0, "PBE0-D3(BJ)": 2.4, "r²SCAN-D4": -7.4, "LC-ωPBE-D3(BJ)": 3.6, "CCSD(T)": 2.6, "ωB97M-V in C-PCM": -3.7}, "energy_without_thermal_terms_by_ωB97M-V_kJ_per_mol": -50.9, "centre": "Ge2", "centre's_charge": 0.89, "centre's_neighbours": [{"atoms": "Ge2–Si5", "group": "SiH₃, which leaves", "length_ang": 2.388, "bond_order": 0.94, "charge": 0.41}, {"atoms": "Ge2–O1", "group": "OH", "length_ang": 1.839, "bond_order": 0.7, "charge": -0.91, "hydrogen_bonds_accepted": 0, "angle_from_the_leaving_atom": 114}, {"atoms": "Ge2–O3", "group": "OH", "length_ang": 1.875, "bond_order": 0.65, "charge": -0.93, "hydrogen_bonds_accepted": 0, "angle_from_the_leaving_atom": 100}, {"atoms": "Ge2–Si4", "group": "SiH₃", "length_ang": 2.393, "bond_order": 0.93, "charge": 0.4, "angle_from_the_leaving_atom": 123}, {"atoms": "Ge2–F6", "group": "F", "length_ang": 2.315, "bond_order": 0.18, "charge": -0.72, "hydrogen_bonds_accepted": 1, "angle_from_the_leaving_atom": 79}]}, {"point": "saddle 2", "what": "Between the two ends of its descents, Ge2–Si5 breaks.", "unstable_mode_per_cm": "44i", "that_mode_mostly_changes": ["Ge2–Si5"], "free_energy_at_25_C_kJ_per_mol": {"ωB97M-V": 81.6, "PBE0-D3(BJ)": 81.9, "r²SCAN-D4": 75.2, "LC-ωPBE-D3(BJ)": 100.7, "CCSD(T)": 91.5, "ωB97M-V in C-PCM": 75.9}, "energy_without_thermal_terms_by_ωB97M-V_kJ_per_mol": 33.6, "centre": "Ge2", "centre's_charge": 1.31, "centre's_neighbours": [{"atoms": "Ge2–Si5", "group": "SiH₃, which leaves", "length_ang": 3.361, "bond_order": 0.18, "charge": -0.24}, {"atoms": "Ge2–O1", "group": "OH", "length_ang": 1.804, "bond_order": 0.75, "charge": -0.88, "hydrogen_bonds_accepted": 0, "angle_from_the_leaving_atom": 76}, {"atoms": "Ge2–O3", "group": "OH", "length_ang": 1.794, "bond_order": 0.78, "charge": -0.89, "hydrogen_bonds_accepted": 0, "angle_from_the_leaving_atom": 94}, {"atoms": "Ge2–Si4", "group": "SiH₃", "length_ang": 2.383, "bond_order": 0.91, "charge": 0.42, "angle_from_the_leaving_atom": 76}, {"atoms": "Ge2–F6", "group": "F", "length_ang": 1.821, "bond_order": 0.54, "charge": -0.63, "hydrogen_bonds_accepted": 0, "angle_from_the_leaving_atom": 168}]}, {"point": "intermediate 2", "what": "an intermediate with the bond broken and a new group on the centre", "molecules": "GeSiH₅O₂F + SiH₃⁻ + H₂O", "free_energy_at_25_C_kJ_per_mol": {"ωB97M-V": 78.5, "PBE0-D3(BJ)": 79.2, "r²SCAN-D4": 71.4, "LC-ωPBE-D3(BJ)": 98.2, "CCSD(T)": 85.4, "ωB97M-V in C-PCM": 72.8}, "energy_without_thermal_terms_by_ωB97M-V_kJ_per_mol": 40.0, "centre": "Ge2", "centre's_charge": 1.35, "centre's_neighbours": [{"atoms": "Ge2–Si5", "group": "SiH₃, which leaves", "length_ang": 4.563, "bond_order": 0, "charge": -0.28}, {"atoms": "Ge2–O1", "group": "OH", "length_ang": 1.782, "bond_order": 0.82, "charge": -0.88, "hydrogen_bonds_accepted": 0, "angle_from_the_leaving_atom": 38}, {"atoms": "Ge2–O3", "group": "OH", "length_ang": 1.781, "bond_order": 0.82, "charge": -0.9, "hydrogen_bonds_accepted": 0, "angle_from_the_leaving_atom": 91}, {"atoms": "Ge2–Si4", "group": "SiH₃", "length_ang": 2.39, "bond_order": 0.93, "charge": 0.45, "angle_from_the_leaving_atom": 151}, {"atoms": "Ge2–F6", "group": "F", "length_ang": 1.805, "bond_order": 0.57, "charge": -0.61, "hydrogen_bonds_accepted": 0, "angle_from_the_leaving_atom": 78}], "imaginary_modes_counted_as_real_per_cm": ["76i", "33i"]}, {"point": "saddle 3", "what": "Between the two ends of its descents, H8 moves from O1 to Si5.", "unstable_mode_per_cm": "1139i", "that_mode_mostly_changes": ["O1–H8", "Si5–H8"], "free_energy_at_25_C_kJ_per_mol": {"ωB97M-V": 86.9, "PBE0-D3(BJ)": 85.7, "r²SCAN-D4": 70.8, "LC-ωPBE-D3(BJ)": 102.6, "CCSD(T)": 91.8, "ωB97M-V in C-PCM": 79.6}, "energy_without_thermal_terms_by_ωB97M-V_kJ_per_mol": 57.9, "centre": "Ge2", "centre's_charge": 1.34, "centre's_neighbours": [{"atoms": "Ge2–Si5", "group": "SiH₃, which leaves", "length_ang": 4.07, "bond_order": 0, "charge": -0.03}, {"atoms": "Ge2–O1", "group": "OH", "length_ang": 1.759, "bond_order": 0.89, "charge": -0.94, "hydrogen_bonds_accepted": 1, "angle_from_the_leaving_atom": 45}, {"atoms": "Ge2–O3", "group": "OH", "length_ang": 1.802, "bond_order": 0.77, "charge": -0.89, "hydrogen_bonds_accepted": 0, "angle_from_the_leaving_atom": 133}, {"atoms": "Ge2–Si4", "group": "SiH₃", "length_ang": 2.391, "bond_order": 0.92, "charge": 0.41, "angle_from_the_leaving_atom": 75}, {"atoms": "Ge2–F6", "group": "F", "length_ang": 1.811, "bond_order": 0.56, "charge": -0.61, "hydrogen_bonds_accepted": 0, "angle_from_the_leaving_atom": 121}], "other_changing_bonds": [{"atoms": "O1–H8", "length_ang": 1.217, "bond_order": 0.41}, {"atoms": "Si5–H8", "length_ang": 1.864, "bond_order": 0.52}], "other_imaginary_modes_counted_as_real_per_cm": ["50i"]}, {"point": "the products' complex", "molecules": "GeSiH₄O₂F⁻ + SiH₄ + H₂O", "free_energy_at_25_C_kJ_per_mol": {"ωB97M-V": -7.5, "PBE0-D3(BJ)": 7.7, "r²SCAN-D4": -10.4, "LC-ωPBE-D3(BJ)": 5.1, "CCSD(T)": -8.5, "ωB97M-V in C-PCM": 0.7}, "energy_without_thermal_terms_by_ωB97M-V_kJ_per_mol": -39.0, "centre": "Ge2", "centre's_charge": 1.33, "centre's_neighbours": [{"atoms": "Ge2–Si5", "group": "SiH₄, which leaves", "length_ang": 4.212, "bond_order": 0, "charge": 0.57}, {"atoms": "Ge2–O1", "group": "O", "length_ang": 1.713, "bond_order": 1.08, "charge": -1.09, "hydrogen_bonds_accepted": 1}, {"atoms": "Ge2–O3", "group": "OH", "length_ang": 1.82, "bond_order": 0.71, "charge": -0.9, "hydrogen_bonds_accepted": 0}, {"atoms": "Ge2–Si4", "group": "SiH₃", "length_ang": 2.398, "bond_order": 0.89, "charge": 0.36}, {"atoms": "Ge2–F6", "group": "F", "length_ang": 1.832, "bond_order": 0.53, "charge": -0.63, "hydrogen_bonds_accepted": 0}], "imaginary_modes_counted_as_real_per_cm": ["12i"]}], "barrier": {"at_25_C_kJ_per_mol": {"ωB97M-V": 91.9, "PBE0-D3(BJ)": 92.3, "r²SCAN-D4": 87.8, "LC-ωPBE-D3(BJ)": 102.7, "CCSD(T)": 94.6, "ωB97M-V in C-PCM": 86.2}, "range_over_the_methods_kJ_per_mol": 16.5, "that_range_as_percent_of_ωB97M-V's_barrier": 18, "by_ωB97M-V_it_runs": "from intermediate 1 to saddle 3", "its_parts_by_ωB97M-V_kJ_per_mol": {"energy_in_a_vacuum": 79.6, "the_continuum": 29.2, "zero_point_energy": -16.6, "thermal_enthalpy": -1.4, "minus_T_times_entropy": 1.1}, "the_same_rise_by_the_structures'_B3LYP-D4_kJ_per_mol": 95.0}, "rates": [{"celsius": 25, "barrier_by_ωB97M-V_kJ_per_mol": 91.9, "log10_of_the_rate_per_second_with_1_mol_per_L_of_etchant": {"ωB97M-V": -3.3, "PBE0-D3(BJ)": -3.4, "r²SCAN-D4": -2.6, "LC-ωPBE-D3(BJ)": -5.2, "CCSD(T)": -3.8, "ωB97M-V in C-PCM": -2.3}, "log10_of_the_dilute_rate_constant_from_the_separate_reactants_by_ωB97M-V_L_per_mol_s": -2.4}, {"celsius": 80, "barrier_by_ωB97M-V_kJ_per_mol": 94.3, "log10_of_the_rate_per_second_with_1_mol_per_L_of_etchant": {"ωB97M-V": -1.1, "PBE0-D3(BJ)": -0.9, "r²SCAN-D4": -0.1, "LC-ωPBE-D3(BJ)": -3.4, "CCSD(T)": -1.9, "ωB97M-V in C-PCM": 0.0}}], "another_path": {"mechanism": "associative: the centre takes a new group, and the bond breaks afterwards", "points": ["the reactants' complex", "saddle 1", "intermediate 1", {"point": "saddle 4", "what": "Between the two ends of its descents, Ge2–Si5 breaks and H8 moves from O1 to Si5.", "unstable_mode_per_cm": "1234i", "that_mode_mostly_changes": ["O1–H8", "Si5–H8"], "free_energy_at_25_C_kJ_per_mol": {"ωB97M-V": 95.1, "PBE0-D3(BJ)": 91.7, "r²SCAN-D4": 77.5, "LC-ωPBE-D3(BJ)": 109.5, "CCSD(T)": 99.1, "ωB97M-V in C-PCM": 95.0}, "energy_without_thermal_terms_by_ωB97M-V_kJ_per_mol": 67.6, "centre": "Ge2", "centre's_charge": 1.36, "centre's_neighbours": [{"atoms": "Ge2–Si5", "group": "SiH₃, which leaves", "length_ang": 4.04, "bond_order": 0, "charge": 0.02}, {"atoms": "Ge2–O1", "group": "OH", "length_ang": 1.75, "bond_order": 0.91, "charge": -1.0, "hydrogen_bonds_accepted": 0, "angle_from_the_leaving_atom": 46}, {"atoms": "Ge2–O3", "group": "OH", "length_ang": 1.805, "bond_order": 0.73, "charge": -0.92, "hydrogen_bonds_accepted": 0, "angle_from_the_leaving_atom": 101}, {"atoms": "Ge2–Si4", "group": "SiH₃", "length_ang": 2.395, "bond_order": 0.9, "charge": 0.38, "angle_from_the_leaving_atom": 84}, {"atoms": "Ge2–F6", "group": "F", "length_ang": 1.803, "bond_order": 0.58, "charge": -0.6, "hydrogen_bonds_accepted": 0, "angle_from_the_leaving_atom": 150}], "other_changing_bonds": [{"atoms": "O1–H8", "length_ang": 1.258, "bond_order": 0.37}, {"atoms": "Si5–H8", "length_ang": 1.828, "bond_order": 0.57}]}, "the products' complex"], "barrier_at_25_C_kJ_per_mol": {"ωB97M-V": 100.1, "PBE0-D3(BJ)": 98.4, "r²SCAN-D4": 90.1, "LC-ωPBE-D3(BJ)": 109.6, "CCSD(T)": 101.9, "ωB97M-V in C-PCM": 101.7}}, "net_reaction": {"about": "That bond's reaction with the neutral reagent, between separate molecules in the continuum with no explicit water, each at 1 mol/L but for water, which is pure. Against eight measured equilibria, ωB97M-V's net reactions are 28 kJ/mol (109%) too favourable for the four in which HF replaces a borate's OH, and 6 (47%) off on average for the rest. Against the NBS tables (Wagman et al., J. Phys. Chem. Ref. Data 11, Suppl. 2, 1982), ωB97M-V in SMD hydrates a lone HF 14 kJ/mol (43%) too weakly, and a water 4 kJ/mol (16%) too strongly, which by itself makes the side with HF too high.", "smiles": "F + [OH][Ge]([OH])([SiH3])[SiH3] >> [OH][Ge]([OH])([F])[SiH3] + [SiH4]", "free_energy_at_25_C_kJ_per_mol": {"ωB97M-V": -73.9, "PBE0-D3(BJ)": -56.6, "r²SCAN-D4": -72.8, "LC-ωPBE-D3(BJ)": -64.5, "CCSD(T)": -65.0, "ωB97M-V in C-PCM": -73.4}, "energy_without_thermal_terms_by_ωB97M-V_kJ_per_mol": -66.2}, "other_saddles_or_held_points": {"about": "These are the structures' own B3LYP-D4 energies, with no thermal terms, above the reactants' complex. None is on the paths above.", "list": [{"between": ["the reactants' complex", "an adduct"], "is_a_saddle": true, "energy_kJ_per_mol": 88.6, "changing_bonds_ang": ["O–H 1.38", "Ge–O 2.57", "F–H 1.03", "O–H 1.62"]}, {"between": ["the reactants' complex", "intermediate 2"], "is_a_saddle": true, "energy_kJ_per_mol": 126.0, "changing_bonds_ang": ["Ge–Si 3.33"]}]}, "starts_in_the_search": 9007, "series": ["Ge–SiH₃, with OH or SiH₃ on the centre, in which what changes is the number of SiH₃ groups on the centre", "Ge(SiH₃)–SiH₃, with H or OH on the centre, in which what changes is the number of OH groups on the centre", "Ge(SiH₃)–SiH₃, with OH or F on the centre, in which what changes is the number of F groups on the centre", "M(OH)₂ with two M′H₃ groups, one of which leaves, in which what changes is the elements M and M′", "Ge(SiH₃)(OH)₂–SiH₃ with each etchant"], "structures_ang": {"the separate cluster": ["O -0.869 -1.745 0.795", "Ge -0.064 -0.153 0.389", "O 0.074 0.758 1.970", "Si 2.197 -0.765 -0.128", "Si -1.464 1.079 -1.136", "H -1.830 -1.659 0.901", "H -0.764 1.171 2.234", "H 2.761 -1.532 1.010", "H 2.994 0.466 -0.354", "H 2.204 -1.599 -1.355", "H -0.835 2.392 -1.423", "H -1.609 0.303 -2.392", "H -2.795 1.282 -0.510"], "the reactants' complex": ["O -0.319 0.219 -1.704", "Ge 0.247 -0.622 -0.185", "O -1.235 -1.264 0.637", "Si 1.476 -2.538 -0.939", "Si 1.309 1.010 1.235", "F -2.697 0.738 1.240", "O -2.025 2.173 -0.740", "H -0.904 0.977 -1.454", "H -1.833 -0.498 0.917", "H 0.606 -3.376 -1.804", "H 2.665 -2.096 -1.710", "H 1.921 -3.332 0.234", "H 2.559 1.491 0.590", "H 1.648 0.393 2.543", "H 0.402 2.164 1.458", "H -1.515 2.920 -0.395", "H -2.304 1.641 0.077"], "saddle 1": ["O 2.434 0.933 -1.279", "Ge 1.080 0.122 -0.339", "O 1.966 -1.272 0.444", "Si 0.243 1.599 1.360", "Si -0.363 -0.691 -2.083", "F -0.396 -1.461 1.471", "O -2.786 -1.007 0.720", "H 3.022 1.446 -0.702", "H 1.240 -1.639 1.007", "H 0.688 2.992 1.080", "H -1.241 1.581 1.369", "H 0.765 1.196 2.689", "H 0.376 -0.678 -3.373", "H -0.791 -2.079 -1.782", "H -1.558 0.181 -2.207", "H -1.838 -1.176 1.018", "H -2.839 -0.047 0.607"], "intermediate 1": ["O -0.124 0.675 -2.437", "Ge -0.687 0.461 -0.700", "O -2.411 1.146 -0.978", "Si 0.394 1.980 0.800", "Si -1.209 -1.800 -0.133", "F 1.433 -0.458 -0.575", "O 2.475 -1.536 1.520", "H 0.785 0.333 -2.453", "H -2.395 2.095 -1.175", "H 0.793 1.267 2.040", "H 1.605 2.552 0.157", "H -0.500 3.107 1.187", "H -0.653 -2.712 -1.165", "H -0.612 -2.139 1.184", "H -2.677 -2.032 -0.048", "H 2.057 -1.117 0.713", "H 1.725 -1.822 2.061"], "saddle 2": ["O -0.127 -2.380 0.952", "Ge -1.155 -1.067 0.264", "O -1.237 -1.225 -1.521", "Si -1.402 1.039 1.350", "Si 1.936 0.252 0.245", "F -2.704 -1.965 0.591", "O 0.022 1.066 -2.462", "H 0.791 -2.069 1.056", "H -0.826 -0.453 -1.977", "H -0.374 1.112 2.412", "H -2.759 1.135 1.955", "H -1.225 2.095 0.331", "H 2.291 -0.940 1.131", "H 2.420 1.353 1.171", "H 3.138 0.178 -0.683", "H 0.658 0.925 -3.181", "H 0.553 0.942 -1.634"], "intermediate 2": ["O -0.900 -0.242 -0.797", "Ge 0.530 0.775 -1.104", "O 0.842 1.881 0.256", "Si 0.531 1.835 -3.246", "Si -1.050 -2.408 1.758", "F 1.909 -0.387 -1.022", "O 0.005 0.714 2.551", "H -0.869 -0.747 0.070", "H 0.568 1.482 1.126", "H -0.613 2.773 -3.284", "H 0.391 0.770 -4.264", "H 1.820 2.551 -3.387", "H 0.039 -3.199 2.471", "H -2.167 -2.637 2.769", "H -1.457 -3.482 0.758", "H -0.318 -0.161 2.201", "H 0.738 0.483 3.143"], "saddle 3": ["O -1.165 0.084 0.200", "Ge -0.090 -1.303 0.321", "O 0.061 -1.739 2.063", "Si 1.999 -1.278 -0.841", "Si -0.011 2.254 -1.657", "F -1.045 -2.700 -0.324", "O -1.883 0.270 2.828", "H -0.725 0.949 -0.534", "H -0.585 -1.210 2.579", "H 1.711 -1.019 -2.270", "H 2.826 -0.197 -0.260", "H 2.650 -2.598 -0.663", "H -0.298 3.704 -1.333", "H -0.400 2.209 -3.120", "H 1.498 2.286 -1.773", "H -2.791 -0.051 2.938", "H -1.754 0.341 1.847"], "the products' complex": ["O -1.966 0.400 0.002", "Ge -1.021 0.086 -1.393", "O -0.445 1.681 -2.054", "Si 0.659 -1.626 -1.374", "Si 1.239 1.554 1.844", "F -2.148 -0.434 -2.739", "O -1.716 -1.486 1.828", "H 0.138 2.528 2.039", "H 0.148 1.570 -2.815", "H 1.530 -1.441 -0.190", "H 1.464 -1.535 -2.617", "H -0.020 -2.942 -1.307", "H 1.537 1.421 0.398", "H 0.841 0.234 2.390", "H 2.452 2.033 2.555", "H -1.798 -0.758 1.133", "H -0.894 -1.283 2.298"], "saddle 4": ["O 1.378 1.604 -0.560", "Ge 0.673 0.439 -1.658", "O 1.567 -1.129 -1.624", "Si -1.707 0.175 -1.592", "Si 0.263 1.203 2.288", "F 1.165 0.973 -3.308", "O 0.662 -2.315 0.727", "H 0.923 1.482 0.607", "H 1.306 -1.623 -0.810", "H -2.125 -0.839 -2.590", "H -2.343 1.482 -1.879", "H -2.049 -0.272 -0.220", "H 1.061 1.656 3.489", "H 0.076 -0.269 2.617", "H -1.113 1.733 2.618", "H -0.204 -2.719 0.559", "H 0.468 -1.579 1.337"]}, "run_times": ["search by a learned potential (OrbMol-v2) plus a model of solvation, 2 runs (13 to 17 atoms): 35 to 1,044 s each on 16 vCPUs (AMD EPYC).", "convergence of saddles, with the descents to their ends, by B3LYP-D4 in C-PCM water, in PySCF, 7 runs (17 atoms): 319 to 706 s each on 8 vCPUs (AMD EPYC, Intel Xeon).", "relaxation of the lowest candidates by B3LYP-D4 in C-PCM water, in PySCF, 6 runs (17 atoms): 26 to 285 s each on 8 vCPUs (AMD EPYC).", "vibrations by B3LYP-D4 in C-PCM water, in PySCF, 9 runs (13 to 17 atoms): 110 to 451 s each on 16 vCPUs (AMD EPYC, Intel Xeon).", "def2-TZVPD single points in PySCF, in four functionals in SMD water, and in ωB97M-V also in C-PCM and a vacuum, 14 runs (2 to 17 atoms): 11 to 347 s each on 4 vCPUs (AMD EPYC, Intel Xeon).", "relaxation of the lowest candidates by B3LYP-D4 in C-PCM water, in PySCF, 5 runs (2 to 13 atoms): 12 to 128 s each on 4 vCPUs (AMD EPYC, Intel Xeon).", "search by a learned potential (OrbMol-v2) plus a model of solvation, 4 runs (2 to 10 atoms): 11 to 65 s each on 4 vCPUs (AMD EPYC).", "vibrations by B3LYP-D4 in C-PCM water, in PySCF, 4 runs (2 to 10 atoms): 7 to 150 s each on 4 vCPUs (AMD EPYC)."]}